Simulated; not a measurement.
{"formula": "HgZnS2", "space_group": "I-42d", "property": "spin–orbit splittings at the band edges", "method": {"name": "r²SCAN with spin–orbit coupling", "program": "dft", "known_error": "In our tests on 11 semiconductors with no atom heavier than tellurium, r²SCAN's split-off energies were typically 5% under the measured ones (in Carrier and Wei, arXiv:cond-mat/0403409), while its gaps are usually too narrow, and its spin splittings have had only one test against measurement (Sakano et al., arXiv:1205.3005)."}, "notes": ["The bands, and so the gap, were made self-consistent with spin–orbit coupling, with no atom moved."], "caution": "Some of these results are doubtful; see the notes after them.", "values": {"r²SCAN_gap_without_the_coupling_eV": 0.98, "r²SCAN_gap_with_the_coupling_eV": 0.97, "valence_top_at": "Γ", "conduction_bottom_at": "Γ", "valence_spin_splitting_meV": 4, "valence_spin_splitting_coefficient_α_eV_Å": 0.14, "conduction_spin_splitting_meV": 0, "conduction_spin_splitting_coefficient_α_eV_Å": "under 0.05"}, "structure": {"cell": {"a": 5.684, "c": 11.142}, "sites": [["Hg", "4a", 0, 0, 0], ["Zn", "4b", 0, 0, 0.5], ["S", "8d", 0.2844, 0.25, 0.125]], "relaxed_in": "r²SCAN", "starting_structure": "a calculated one from the Alexandria database"}, "ground_state": {"method": "r²SCAN", "program": "dft", "energy_above_hull_meV_per_atom": 22, "magnetic_order": "none"}, "notes_on_the_results": {"notes": ["r²SCAN's gap with the coupling, 0.97 eV, is well under HSE06's with spin–orbit coupling, 1.62, which can make the spin splittings many times too large.", "Without the coupling, the valence edge at Γ has three levels within 58 meV. With it, the second pair of levels there lies 67 meV lower than the first, and the third 67 meV lower. The closest fit to one threefold level has a split-off energy of under 1 meV. That doesn't count as a value, since the fit misses one of the levels by 5.7 meV.", "Without the coupling, the conduction edge isn't a threefold level that lies clear of the other bands, so it gets no split-off energy.", "Spins at the valence edge: the band's two branches lie 3.6 meV apart. The edge lies 0.013 Å⁻¹ from Γ, where time reversal makes them meet, and under 1 meV higher than the band there. Near Γ they part by 2αk, with a linear coefficient α of 0.14 eV Å across [0 0 1] and next to nothing along it. The spins turn the opposite way to k as k goes round the point, in Dresselhaus's pattern. Their component along any one axis makes up at most 50% of their squared length, with each direction of k weighted by its splitting squared. Rashba's pattern makes up 0% of the spins' squared length, with the same weights.", "Spins at the conduction edge: the band's two branches lie within 1 meV of each other. Near Γ they have no splitting that is linear in k, or one with a coefficient under 0.05 eV Å. The fit gives about 0.014, which is too small to be resolved here.", "The remaining notes are on the crystal's structure and ground state.", "Without spin–orbit coupling, a narrow gap in r²SCAN of a compound of Sb, Te, Hg or Tl can be too wide as well as too narrow."]}, "run_times": {"this_property": ["r²SCAN+SOC single point with band energies (8 atoms, 75 k-points, with a search for the band edges over many further k-points): 25 s on 16 vCPUs (AMD EPYC)."]}}